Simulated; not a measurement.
{"property": "adsorption energy", "adsorbate": "EtOH", "adsorbate_name": "ethanol", "adsorbate_formula": "C2H6O", "surface": "bare Re(0001)", "series": ["Adsorption of water and the alcohols, ROH, on bare Re(0001), changing the group R", "Adsorption of EtOH on the close-packed faces of bare metals, changing the metal"], "definition": "The energy of the slab with one adsorbate, less those of the relaxed clean slab and the free adsorbate, so that a negative one means binding. It has no zero-point, thermal or spin–orbit term.", "method": "Plane-wave PAW DFT, with a dipole correction and Gaussian smearing of 0.2 eV, extrapolated to none. r²SCAN+rVV10 relaxed the slabs at a cutoff of 570 eV with a shifted 2×2 mesh, and their energies are single points with a Γ-centred 3×3 mesh. rev-vdW-DF2 and vdW-DF2 each relaxed the lowest structure and its references again, with no search of its own (so a looser form may be lower in it) and with the slab scaled to its own lattice, at 510 eV (570 for vdW-DF2). The free adsorbate is in a box, at Γ with 0.01 eV of smearing, relaxed from a conformer that the learned potential OrbMol chose. The DFT code's cutoffs are the middle of a smooth edge, and its single points have its search for lower electronic states. The slab's runs have no spin.", "slab": "The slab was cut from the bulk crystal, with 4 atomic layers. The lowest 2 are held at the bulk's places. Its cell has 64 Re, and one adsorbate on one side, which is 0.95 per nm².", "search": "The learned potential PET-MAD with D3 and another learned potential proposed poses from 240 starts and 48 further moves. DFT took a few steps in 10 trials, and went on to relax 4. The search was for the whole molecule, and didn't look for its reactions, whose products may lie much lower. Starts were put in contact, so a barrier may lie between the gas and a structure here.", "known_errors": "Against 16 measured energies of NH₃ and small organic molecules on Cu, Ag, Au and Pt, r²SCAN+rVV10 failed our check. It missed them by 0.22 eV on average (31% of their mean), always binding too strongly, and changes between like cases by 0.22 eV (42%). The other methods' errors in the energies were 11% in rev-vdW-DF2, 34% in vdW-DF2 and 55% in RPBE (4 cases). Against the RPA on its own structures, on Cu, Ru, Mo and TiN, r²SCAN+rVV10 bound molecules more strongly by 0.42 eV on average (44%, in 38 cases), and atoms and radicals by 0.45 eV (12%, in 17). rev-vdW-DF2 did so by 21% and 13%. In 70 random cases, two searches that were at least as thorough as this one differed by over 0.05 eV in five (by up to 1.2 eV, or about 50%), and in a sixth only one of them found a minimum with the molecule whole. So a lower structure is missed in a few per cent or more. In 25 cases, 1.3 to 2 times the area moved the energy by 0.02 eV on average (1%), and 0.19 at most. On ten metallic faces two more held layers moved CO's and O's energies by 0.06 eV on average (2%), and by 0.13 at most.", "adsorption_energy_eV": {"r²SCAN+rVV10": -0.99, "rev-vdW-DF2": -0.82, "vdW-DF2": -0.6}, "agreement": "The 3 functionals agree on the sign. They span 0.39 eV, or 39% of r²SCAN+rVV10's value.", "log10_of_the_desorption_rate_per_s": {"about": "Only an estimate, which takes the binding energy for the barrier. Its prefactor of 1e16 per second is assumed, and could be off by two or three powers of ten. Each 0.1 eV of error in the energy is about another, and r²SCAN+rVV10 mostly binds too strongly, so the true rate is probably higher, and may lie outside the range. A reaction may come first.", "150 °C": {"r²SCAN+rVV10": 4, "range_over_the_functionals": [4, 9]}, "300 °C": {"r²SCAN+rVV10": 7, "range_over_the_functionals": [7, 11]}}, "in_r²SCAN+rVV10": {"geometry": {"about": "A bond here is a distance within 0.4 Å of the sum of two covalent radii, or 0.3 Å with H.", "binding": "Its O is bonded to 1 Re of the surface.", "bonds_to_the_surface": {"adsorbate O (which had bonds to 1 C and 1 H) to surface Re": {"ang": [2.3], "bond_index_ICOBI": [0.23]}}, "height_of_its_lowest_O_over_the_outermost_Re_ang": 2.37, "its_most_changed_bonds_free_and_adsorbed_ang": {"C–O": [[1.426, 1.454]], "C–H": [[1.09, 1.101], [1.098, 1.093], [1.098, 1.1], [1.09, 1.09]]}, "angles_free_and_adsorbed_deg": {"at its bonded O": [[108.3], [109.0]]}, "largest_move_in_the_slab_but_for_H_ang": {"Re": 0.07}, "shortest_distance_to_its_periodic_images_ang": 7.4}, "parts_of_the_energy_eV": {"straining_the_slab": 0.05, "straining_the_adsorbate": 0.04, "joining_the_two_in_those_shapes": -1.08}, "rVV10's_term_within_the_whole_eV": -0.35, "bader_charges_e": {"net_on_the_adsorbate's_atoms": 0.0, "at_its_closest_bonds_before_and_after": {"adsorbate O (which had bonds to 1 C and 1 H)": [-1.11, -1.14], "surface Re": [-0.08, 0.12]}}, "dipole_of_the_free_adsorbate_debye": 1.54, "work_function_clean_and_covered_eV": [5.11, 4.19], "d_band_centre_of_the_clean_site_from_the_fermi_level_eV": {"Re": -0.39}, "other_relaxed_structures": [{"binding": "Its O is bonded to 1 Re of the surface.", "closest_bonds": ["adsorbate O (which had bonds to 1 C and 1 H) to surface Re, 2.28 Å"], "energy_from_the_same_zero_eV": -0.96}], "structure": {"about": "In Å, from the slab's nearest atom, with z along the outward normal.", "cell_ang": [[11.006, 0.0, 0.0], [-5.503, 9.532, 0.0], [0.0, 0.0, 28.0]], "adsorbate": ["C -1.01 1.85 3.32", "C 0.29 1.11 3.13", "O 0.04 -0.06 2.30", "H -1.77 1.20 3.76", "H -1.40 2.24 2.37", "H -0.85 2.71 3.97", "H 1.04 1.73 2.64", "H 0.68 0.75 4.08", "H 0.77 -0.69 2.42"], "nearest_atoms_of_the_slab": ["Re 0.00 0.00 0.00", "Re -1.38 2.39 -0.08", "Re 1.40 2.39 -0.08", "Re 1.39 -2.41 -0.08", "Re 2.77 -0.01 -0.08", "Re -2.76 -0.01 -0.08", "Re -1.37 -2.41 -0.08", "Re -4.13 2.38 -0.07", "Re -2.75 4.76 -0.07", "Re 0.01 4.76 -0.07"]}}, "as_the_other_functionals_relaxed_it": {"rev-vdW-DF2": {"lattice_longer_by_percent": 0.5, "bond_from_its_O_to_Re_ang": 2.32}, "vdW-DF2": {"lattice_longer_by_percent": 3.0, "bond_from_its_O_to_Re_ang": 2.46}}, "orbital_levels_from_the_vacuum_eV": {"about": "An empty level within 1.2 eV of the vacuum is left out.", "r²SCAN+rVV10": {"free_adsorbate": {"highest_filled": -6.51}}}, "runs_below": "They are those on the slab with its adsorbate, and any that ran out of memory. The references' had like inputs, and are left out with their warnings. The first steps were stopped after six on purpose, which the DFT code can call a failure.", "run_times": ["relaxations with a learned potential, and not DFT (73 atoms): 32 s on one shared H100.", "search for poses with the learned potential PET-MAD-S 1.6.0 and D3 (73 atoms): 671 s on 16 vCPUs (AMD EPYC).", "r²SCAN+rVV10 first steps from several poses in the DFT code, 3 runs (73 atoms): 593 to 806 s each on 8 vCPUs (AMD EPYC, Intel Xeon).", "r²SCAN+rVV10 relaxation, 4 runs (73 atoms): 351 to 429 s each on 8 vCPUs (AMD EPYC, Intel Xeon).", "run in the DFT code that needed more memory: 442 s on 8 vCPUs (AMD EPYC).", "r²SCAN+rVV10 single point (73 atoms): 364 s on 16 vCPUs (AMD EPYC).", "r²SCAN+rVV10 single point, 2 runs (73 atoms): 645 to 704 s each on 8 vCPUs (Intel Xeon).", "rev-vdW-DF2 relaxation (73 atoms): 156 s on 8 vCPUs (AMD EPYC).", "rev-vdW-DF2 single point (73 atoms): 116 s on 8 vCPUs (Intel Xeon).", "vdW-DF2 relaxation (73 atoms): 249 s on 8 vCPUs (AMD EPYC).", "vdW-DF2 single point (73 atoms): 228 s on 8 vCPUs (Intel Xeon)."]}